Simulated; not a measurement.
{"formula": "PtS2", "space_group": "P-3m1", "property": "point defect", "of": {"defect": "interstitial S"}, "method": {"name": "r²SCAN+rVV10 supercell at one k-point, searched from several starting structures in PBEsol, corrected for its size, and set against HSE06's band edges", "program": "VASP 6.6.1, with our DFT code for the band edges and the permittivity, and pydefect 0.10.1 for the correction"}, "notes": ["Charges from 0 to −2 were calculated, in a supercell of 54 atoms whose images lie 10.7 Å apart. There, at one mean-value k-point, away from Γ, VASP relaxed twelve defect structures with PBEsol, and then, with r²SCAN+rVV10, the best at each charge that the defect held. A relaxation stops, often at its first step in the second functional, once it is predicted to gain under 4 meV more in the first or 8 meV in the second, and that gain is counted. One that runs out of steps may have up to 50 meV left. The size correction (after Kumagai and Oba) uses a static permittivity of 9.8 to 19.3 by axis.", "Only the nearest neighbours are listed, so longer bonds may be left out."], "caution": "Some of these results are doubtful; see the notes after them.", "structure": {"cell": {"a": 3.552, "c": 5.128}, "sites": [["Pt", "1a", 0, 0, 0], ["S", "2d", "1/3", "2/3", 0.2391]], "relaxed_in": "r²SCAN+rVV10", "starting_structure": "a calculated one from the Open Quantum Materials Database"}, "values": {"host_band_gap_eV": 1.22, "stable_charges": [0], "further_charges_may_be_stable": true, "transition_levels": [], "formation_energy_with_fermi_level_at_valence_band_top_eV": {"0": 1.97}, "formation_energy_with_fermi_level_in_mid_gap_eV": 1.97, "growth_for_these_energies": {"favours_the_defect": "most", "chemical_potentials_from_elements_at_0_K_eV": {"S": 0.0}, "in_equilibrium_with": ["elemental S"]}, "opposite_growth": {"chemical_potentials_from_elements_at_0_K_eV": {"S": -0.29}, "in_equilibrium_with": ["solid PtS from the Materials Project"], "adds_to_formation_energy_eV": 0.29}}, "ground_state": {"method": "r²SCAN+rVV10", "program": "our DFT code", "energy_above_hull_meV_per_atom": 0, "magnetic_order": "none"}, "notes_on_the_results": {"notes": ["Aligned by the mean electrostatic potential, HSE06's valence-band top lies 0.21 eV below r²SCAN+rVV10's, and its conduction-band bottom 0.23 eV above r²SCAN+rVV10's, whose gap is 0.78 eV with the supercell's settings. These values leave out spin–orbit coupling, which widens the ground state's gap by 0.05 eV. Unless it is said below, a deep level stays put while those edges move, so its depth changes by that edge's shift.", "The defect is neutral at every Fermi level, with no level in the gap.", "At a charge of 0, it has 1 S at 1.94 Å and 1 Pt at 2.24 Å.", "No run was made at a positive charge, since the search stops where PBEsol shows no level of the defect's own for more holes, so such a state isn't ruled out.", "With the Fermi level at the valence-band top, the formation energy is 7.40 eV at a charge of −2. By these runs that charge is never stable, and in a larger cell the defect may not keep it.", "The remaining notes are on the crystal's structure and ground state.", "The crystal's relaxation began in space group C2/m with 3 atoms in the primitive cell, and ended within 0.03 Å of the higher symmetry of space group P-3m1.", "At its size, the gap in r²SCAN+rVV10 is typically 20 to 40% too narrow, by our tests, and can be under half the real one."], "on_the_method": {"known_error": "This sort of defect wasn't checked systematically, but donors' levels deeper than 0.1 eV were 0.4 eV from measured ones on average, and anion vacancies' 0.6 eV; formation energies were 0.5 eV off for Schottky and Frenkel pairs, nearly all in halides, and a like calculation of neutral oxygen vacancies was 0.8 eV off."}}, "run_times": {"this_property": ["Our DFT code, r²SCAN single point, 2 runs (3 atoms): 4 s (240 k-points) and 8 s (864 k-points) on 4 vCPUs.", "Our DFT code, r²SCAN single point with band energies, 3 runs (3 atoms, 450 k-points): from 4 s (bands at 47 k-points) to 7 s (bands at 232 k-points) on 4 vCPUs, summing to 15 s.", "Our DFT code, HSE06 single point with band energies (3 atoms, 288 k-points, bands at 3 k-points): 12 s on 16 vCPUs (AMD EPYC).", "Our DFT code, HSE06 single point (3 atoms, 288 k-points): 9 s on 16 vCPUs (Intel Xeon).", "Our DFT code, r²SCAN single point with band energies (3 atoms, 384 k-points, bands at 4 k-points): 4 s on 4 vCPUs (Intel Xeon).", "Our DFT code, r²SCAN DFPT Γ-point phonons, permittivity and Born charges with their ground state (3 atoms, 450 k-points, 1,323-point k-mesh for the density and further k-points of its own for the field's response): 48 s on 4 vCPUs (Intel Xeon).", "pydefect, finite-size charge corrections, 6 runs: 2 s each on 4 vCPUs (Intel Xeon), summing to 12 s.", "Its runs, timed or not, include those on the perfect crystal, and any on an element, but not those behind its hull of competing phases."]}}